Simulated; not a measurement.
{"material": "amorphous In₄₇Ga₃₀Sn₂₃ oxide", "nominal_atomic_percent": {"Ga": 11.47, "In": 17.97, "O": 61.76, "Sn": 8.8}, "how_its_cells_were_made": "The learned potential PET-MAD-S 1.6 cooled 6 melts of about 102 atoms (starting temperature 3400 to 3800 K) at 74 to 83 K/ps, with its pressure corrected to DFT's, to 45% of their starting temperature, and then to 300 K in a few ps. VASP, in r²SCAN+rVV10 without spin, then relaxed each glass's atoms and volume at 0 K. Springs kept the hot anions from pairing. So fast a quench leaves more disorder than a real glass has, and the composition may really crystallise or unmix.", "cell": "Number 3 of 6. One cell's values scatter about the glass's.", "atoms_in_the_cell": {"Ga": 12, "In": 18, "O": 63, "Sn": 9}, "structure": {"method": "A learned potential's quench, last relaxed in r²SCAN+rVV10 by our DFT code.", "cubic_cell_side_angstrom": 10.91, "positions_angstrom": {"Ga": [[7.83, 9.09, 3.2], [1.62, 4.05, 6.64], [2.14, 4.3, 3.09], [3.7, 0.99, 6.18], [7.15, 4.65, 4.2], [10.29, 7.08, 4.4], [1.0, 3.99, 9.72], [8.55, 2.81, 9.52], [7.91, 8.54, 8.63], [6.66, 0.27, 5.15], [2.93, 6.96, 8.28], [4.79, 9.19, 7.46]], "In": [[5.29, 6.94, 2.96], [2.79, 10.71, 2.94], [3.65, 5.59, 0.23], [7.09, 2.67, 6.91], [9.6, 5.75, 7.74], [9.83, 4.46, 1.65], [0.3, 7.23, 10.47], [2.7, 10.9, 9.74], [4.04, 3.26, 8.62], [8.24, 7.42, 0.67], [4.79, 2.33, 3.12], [6.4, 5.53, 8.86], [7.28, 7.72, 5.94], [7.98, 1.54, 2.07], [2.86, 8.14, 5.48], [1.14, 1.98, 1.5], [2.2, 7.53, 2.47], [10.72, 8.89, 7.48]], "O": [[9.89, 1.65, 9.01], [5.12, 5.14, 1.78], [7.71, 4.18, 2.52], [7.64, 6.77, 7.77], [8.27, 4.13, 8.28], [5.6, 4.36, 7.22], [2.78, 4.01, 10.1], [2.28, 6.99, 10.0], [10.45, 0.62, 0.97], [3.95, 9.99, 6.07], [0.22, 3.37, 0.32], [8.98, 10.02, 8.42], [6.82, 6.45, 4.4], [3.41, 8.88, 3.52], [2.89, 5.25, 7.4], [7.85, 0.47, 0.2], [4.27, 1.38, 9.51], [9.69, 5.46, 3.75], [1.15, 7.49, 4.3], [9.78, 7.63, 8.91], [2.41, 0.41, 0.97], [1.11, 3.02, 8.13], [8.83, 10.65, 3.04], [8.27, 0.91, 5.83], [0.62, 10.85, 3.44], [10.86, 10.57, 6.28], [9.49, 7.58, 6.03], [1.65, 7.96, 7.25], [5.11, 10.34, 0.48], [3.96, 9.33, 9.13], [2.99, 2.92, 2.23], [9.53, 9.11, 0.36], [9.34, 2.21, 3.55], [10.87, 4.88, 6.26], [2.42, 0.65, 7.6], [6.61, 9.17, 7.39], [1.08, 8.66, 1.2], [3.98, 6.45, 4.53], [0.05, 2.17, 5.75], [4.29, 7.45, 7.03], [9.52, 8.26, 3.15], [0.06, 5.43, 9.25], [10.01, 6.39, 1.02], [6.42, 1.05, 3.48], [6.83, 8.12, 2.05], [4.11, 7.58, 1.26], [6.84, 9.37, 4.7], [2.14, 5.61, 1.82], [8.17, 3.91, 5.53], [7.0, 8.46, 10.19], [0.63, 10.53, 9.2], [0.43, 3.54, 3.01], [7.01, 1.88, 8.94], [5.96, 2.26, 1.2], [8.42, 3.18, 0.4], [3.43, 2.91, 6.62], [5.45, 3.87, 4.43], [5.61, 1.22, 6.33], [2.35, 4.39, 4.89], [7.43, 5.73, 10.75], [3.47, 1.16, 4.31], [5.47, 4.04, 10.03], [4.8, 6.71, 9.62]], "Sn": [[10.08, 3.75, 4.75], [4.2, 4.81, 5.76], [9.62, 10.84, 10.14], [10.53, 9.75, 2.02], [6.58, 4.2, 0.81], [5.05, 8.5, 10.66], [0.48, 1.16, 7.62], [5.97, 0.99, 10.48], [9.95, 0.64, 4.72]]}}, "density": {"method": "The volume that VASP's r²SCAN+rVV10 gave after the learned potential's quench.", "known_error": "It was 4% from the measured density (root mean square) in 45 oxide glasses and dense films.", "g_per_cm3": 6.37}, "thermal_conductivity": {"method": "Calculated by the harmonic theory of Allen and Feldman, in r²SCAN+rVV10 without spin, by our plane-wave PAW DFT code. That relaxed the cell's atoms again at its volume, to 0.003 eV/Å, and found its force constants by perturbation theory, at 500 eV and Γ. They were interpolated to 4×4×4 wavevectors, with the long-ranged forces of the Born charges. A mode's diffusivity sums its couplings to the others by the heat flux, and we gave that sum's delta function a Gaussian's standard deviation of 1 meV, which is four spacings of the lower half of the modes. The modes have Bose–Einstein statistics, and the structure is frozen at every temperature. Anharmonicity, the long free paths of sound waves, any electrons' heat and a film's interfaces are left out.", "known_error": "It usually reads low, and it failed its check on films. For about 55 bulk oxide glasses at room temperature, it gave a median 0.8 of the measured value, and 0.65 to 1.1 for eight in ten. About a quarter of those were measured as diffusivities, which we multiplied by our own heat capacities. For 19 oxide and nitride films the median was 0.8 too, but that range was 0.5 to 1.6, and it predicted the changes between one laboratory's films no better than assuming none. In–Zn and In–Ga–Zn oxides read 0.45 to 0.75, and no oxide of Hf or Zr could be checked. Other temperatures are nearly unchecked, and the cold values can be much lower still, as Si₃N₄'s was at 100 K.", "at_300_k_w_per_m_k": 0.816, "along_x_y_and_z_at_300_k_w_per_m_k": [0.796, 0.811, 0.842], "by_temperature_w_per_m_k": {"100 K": 0.458, "150 K": 0.599, "200 K": 0.698, "250 K": 0.767, "300 K": 0.816, "400 K": 0.877, "500 K": 0.911, "600 K": 0.931}}, "dielectric_response": {"method": "Perturbation theory in r²SCAN+rVV10 by our DFT code, on a shifted 2×2×2 mesh, with the ions' part from the harmonic modes at Γ. One soft mode can dominate that part in a cell.", "known_error": "These weren't themselves checked against measurements. In 356 oxide cells both constants were a median 2% above those of a method in VASP, whose static constant erred by about 25% against measured oxides. That one was 1.6 to 1.8 times too high for five of nine films with much La or Zr, and only 0.4 to 0.6 of the four highest measured constants, those of Nb₂O₅, SrTa₂O₆, LaLuO₃ and a bismuth borate.", "electronic_dielectric_constant": 4.22, "static_dielectric_constant": 14.3, "mean_born_charges_e": {"Ga": 2.96, "In": 3.32, "O": -2.08, "Sn": 4.01}}, "run_times": ["r²SCAN+rVV10 relaxation, perturbation theory with a field and Allen–Feldman sums in our DFT code (102 atoms): 674 s on 16 vCPUs (AMD EPYC)."]}